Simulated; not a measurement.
{"film": "amorphous Ga–Zn oxide (Ga:Zn = 2:1)", "defect": "one added H", "method": "Plane-wave PAW DFT in VASP 6.6.1, with the potentials In_d, Ga_d_GW, Zn, O and H, at 450 eV, in a periodic amorphous cell of about 72 metal atoms, made self-consistent at the one k-point (¼, ¼, ¼). Each run begins with a rough one in PBEsol, which in a charged cell gives a BRMIX warning, as it starts from neutral atoms. Every run is a single point at a structure that r²SCAN relaxed in our DFT code, in a cell that a learned potential had quenched. A defect's structure is a minimum from a search about one site. It needn't be the lowest there, nor its charge the stable one. The cell has one defect for about 100 O, and a uniform background cancels any charge. Its O are matched to the perfect film's by the least movement, which also names any vacant site, and a distance from the defect is from the nearest of that site and its H. r²SCAN and LAK are meta-GGAs, and HSE06 is a screened hybrid. A quadrupole coupling, as NMR sees it, is C_Q = eQV_zz/h, where V_zz is the largest principal value in size of the electric field gradient at the nucleus, with the atoms at rest and no spin. η is that tensor's asymmetry, from 0 to 1, and near 1 the sign of C_Q means little. Q is 2.85783 for ²H, −25.58 for ¹⁷O, 772 for ¹¹⁵In, 107 for ⁷¹Ga and 122 for ⁶⁷Zn, in mb (Pyykkö, Mol. Phys. 116, 1328, 2018), the last good to 8%. The cores are frozen, so their polarisation is left out. The atoms described are any H, any hydroxyl's O, the nearest metal to any H on metal and, where electrons are trapped, the nearby metal or pair of metals whose spheres gain most s electrons in r²SCAN. Beside an H, those must also match the metals that hold the electrons in our DFT code. If that leaves no O or no metal, the most changed one is added, which is that within 4 Å whose 1s level the defect moves most, up or down. In, Ga and Zn count as bonded to O within 2.65, 2.35 and 2.5 Å, and to H within 2.45, 2.2 and 2.25, and H to O within 1.3.", "film's_making": "The film is modelled by 8 cubic, periodic and stoichiometric cells of 168 atoms, with no surface and no hydrogen of their own. A learned potential cooled each from a melt, at 10 K/ps from 1,900 to 700 K, at no pressure. r²SCAN relaxed the cells to zero pressure, though a cube keeps a shear stress of about 1 GPa, and aged them: it put a vacancy (neutral, and +2) or a proton at each O, or a hydride beside each metal atom, relaxed, undid that and relaxed again, and kept any form that was over 0.04 eV lower with no O–O or metal–metal bond. A wider search can still find lower ones. A sputtered or ALD film isn't made so, and its structure may differ.", "known_errors": "Against PySCF's r²SCAN with all electrons in 11 small molecules, the gradients at In, Ga and Zn were on average 10 to 12% too small with the usual potentials, and 2 to 4% with semicore ones, which free the next s and p shells. With either they were about 4% too small at O, and 3% too large at H. In four cells of amorphous InGaZnO₄, semicore potentials raised In's by 10%, Ga's by 9% and Zn's by 4%. No value here is corrected for that. In five defects' cells with the usual potentials, a cutoff of 600 eV or four k-points moved an element's in r²SCAN by under 1% on average. No larger cell was tried, and no second code has repeated a film.", "lab_check": "Against seven measured couplings of Zn, Ga and O in crystalline oxides and hydroxides, r²SCAN's median miss was 20%, which misses our bar of 15%, LAK's 20% and HSE06's 18%. r²SCAN's were 20 to 26% too small at three Ga, 43% at the one Zn, and up to 17% too large at three O. With semicore potentials, which we tried afterwards, its median miss was 18%. We found none at In or H, or in a film.", "series": "Quadrupole couplings: added H atoms in amorphous Ga–Zn oxide (Ga:Zn = 2:1)", "cell": {"name": "cell 5, site 133", "atoms_with_no_defect": "Ga48 Zn24 O96", "side_Å": 12.79, "film's_density_g/cm³": 5.08}, "charge": "+1", "hydrogen_is": "a hydroxyl", "atoms_within_4_Å_of_the_defect_or_described_below,_by_their_numbers_in_this_cell,_xyz_in_Å": "H 168: 0.00 0.00 0.00; O 80: -0.29 0.83 0.41; O 143: -1.34 -0.95 -1.21; Ga 40: -2.19 0.59 -0.41; Zn 51: 1.00 2.24 -0.26; Zn 68: -0.14 0.46 2.47; O 94: 1.61 -0.58 2.13; Ga 16: -1.11 -2.67 -0.54; O 135: 0.86 -0.34 -2.88; O 161: -1.66 1.39 -2.11; Ga 24: 2.87 -0.77 0.82; O 133: -0.72 -2.72 1.27; Ga 38: -0.96 -0.13 -3.02; O 111: 2.55 -1.85 -0.67; Zn 55: 1.51 -2.06 -2.31; O 160: -1.64 -0.73 2.95; O 105: 2.16 2.15 -1.80; O 101: -3.58 -0.43 0.37; O 124: -2.99 2.01 0.49; O 153: 1.50 3.10 1.36; O 98: 0.09 -3.27 -1.75; O 146: 3.78 0.78 0.43; O 74: -0.10 3.84 -0.88; Ga 4: 2.14 0.92 -3.18; O 109: -0.71 2.16 3.25; Ga 32: -1.12 3.12 -2.24", "about_this_form": ["A wider search in r²SCAN has since found a lower form at this site and charge."], "nuclei": [{"nucleus": "²H of atom 168", "is": "a hydroxyl's H", "neighbours_(and_how_many_O_each_metal_has)": "nearest O at 0.973 and 2.04 Å; its O has Zn at 2.03 Å (4 O), Ga at 2.09 Å (5 O), Zn at 2.09 Å (4 O)", "C_Q_MHz": {"r²SCAN": 0.276, "LAK": 0.276, "HSE06": 0.278}, "η": {"r²SCAN": 0.03, "LAK": 0.03, "HSE06": 0.03}}, {"nucleus": "¹⁷O of atom 80", "is": "a hydroxyl's O", "neighbours_(and_how_many_O_each_metal_has)": "Zn at 2.03 Å (4 O), Ga at 2.09 Å (5 O), Zn at 2.09 Å (4 O); H at 0.973 Å", "from_the_defect_Å": 0.97, "in_the_perfect_film": "Ga at 1.87 Å (5 O), Zn at 1.89 Å (4 O), Zn at 1.91 Å (4 O)", "moved_from_there_Å": 0.08, "in_the_perfect_film_in_r²SCAN": {"C_Q_MHz": 5.55, "η": 0.46}, "C_Q_MHz": {"r²SCAN": -5.13, "LAK": -5.47, "HSE06": -5.15}, "η": {"r²SCAN": 0.52, "LAK": 0.48, "HSE06": 0.5}}, {"nucleus": "⁷¹Ga of atom 40", "is": "the most changed metal within 4 Å", "neighbours": "O at 1.87, 1.90, 1.92, 1.95 and 2.09 Å; nearest metal Ga at 2.94 Å", "from_the_defect_Å": 2.3, "in_the_perfect_film": "O at 1.87, 1.92, 1.94, 1.95 and 2.00 Å; nearest metal Ga at 2.96 Å", "moved_from_there_Å": 0.18, "in_the_perfect_film_in_r²SCAN": {"C_Q_MHz": 17.6, "η": 0.37}, "C_Q_MHz": {"r²SCAN": 32.5, "LAK": 32.8, "HSE06": 33.6}, "η": {"r²SCAN": 0.43, "LAK": 0.43, "HSE06": 0.43}}], "other_atoms_within_4_Å": {"columns": "the atom (and its neighbours), its distance from the defect in Å, C_Q in MHz in the perfect film in r²SCAN, the same here in r²SCAN, LAK and HSE06, and η here in r²SCAN", "rows": ["O 143 (Ga3, was Ga3Zn) 2.04 4.91 4.54 4.28 4.69 0.59", "Zn 51 (4 O) 2.47 24.5 -17.6 -17.8 -18.2 0.53", "Zn 68 (4 O) 2.51 -15.5 15.6 16.1 16.2 0.73", "O 94 (Ga2Zn) 2.73 4.71 5.08 4.73 5.26 0.83", "Ga 16 (4 O) 2.94 10.3 -8.1 -8.1 -8.6 0.61", "O 135 (Ga2Zn) 3.02 5.30 5.21 4.84 5.44 0.41", "O 161 (Ga3) 3.03 5.08 5.22 4.84 5.42 0.45", "Ga 24 (4 O) 3.09 21.7 18.7 18.7 19.4 0.36", "O 133 (Ga3) 3.09 6.27 6.13 5.72 6.34 0.58", "Ga 38 (5 O) 3.17 18.6 21.0 21.2 21.6 0.94", "O 111 (Ga2Zn) 3.22 5.63 5.67 5.29 5.88 0.70", "Zn 55 (4 O) 3.45 -6.5 5.6 5.7 5.7 0.73", "O 160 (Ga2Zn) 3.45 5.46 5.31 4.92 5.52 0.29", "O 105 (Ga2Zn) 3.54 5.24 5.27 4.99 5.40 0.23", "O 101 (Ga2Zn) 3.62 4.68 4.62 4.21 4.85 0.38", "O 124 (Ga3) 3.64 4.44 -4.34 -4.00 -4.56 0.83", "O 153 (Ga2Zn) 3.71 5.19 5.10 4.78 5.27 0.20", "O 98 (GaZn2) 3.71 4.51 4.46 4.14 4.62 0.44", "O 146 (Ga2Zn) 3.88 5.27 5.09 4.88 5.19 0.72", "O 74 (Ga2Zn2) 3.94 -3.30 -3.43 -3.31 -3.55 0.29", "Ga 4 (4 O) 3.94 10.8 11.1 11.0 11.5 0.67", "O 109 (Ga2Zn) 3.96 6.08 6.07 5.70 6.23 0.16", "Ga 32 (4 O) 4.00 -14.2 -10.5 -10.6 -10.9 0.82"]}, "run_times": ["r²SCAN ground state, with core levels and field gradients, in VASP, 2 runs (168 to 169 atoms): 681 to 932 s each on 16 vCPUs (AMD EPYC).", "LAK ground state, with core levels and field gradients, in VASP (169 atoms): 876 s on 16 vCPUs (AMD EPYC).", "HSE06 ground state, with core levels and field gradients, in VASP (169 atoms): 3,935 s on 16 vCPUs (AMD EPYC)."]}